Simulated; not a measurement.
{"formula": "MgBeSn2P4", "space_group": "I-4", "property": "point defect", "of": {"defect": "Fe on Sn's site", "site": ["Sn", "2b", 0, 0, 0.5]}, "method": {"name": "r²SCAN supercell at one k-point, searched from several starting structures in PBEsol, corrected for its size, and set against HSE06's band edges", "program": "VASP 6.6.1, with our DFT code for the band edges and the permittivity, and pydefect 0.10.1 for the correction", "known_error": "Twenty-nine levels of Ti to Cu, nearly all in tetrahedral semiconductors, were 0.2 eV from measured ones on average, but both in gaps of over 3.5 eV were 0.8 too high; formation energies were 0.5 eV off for Schottky and Frenkel pairs, nearly all in halides, and a like calculation of neutral oxygen vacancies was 0.8 eV off."}, "notes": ["The remaining notes are on the crystal's structure and ground state.", "The gap in r²SCAN is typically 20 to 30% too narrow, by our tests."], "caution": "Some of these results are doubtful; see the notes after them.", "values": {"host_band_gap_eV": 1.88, "stable_charges": [1, 0, -1, -2], "transition_levels": [{"charges": "+1/0", "above_valence_band_eV": 0.28, "below_conduction_band_eV": 1.6}, {"charges": "0/-1", "above_valence_band_eV": 0.63, "below_conduction_band_eV": 1.24}, {"charges": "-1/-2", "above_valence_band_eV": 1.55, "below_conduction_band_eV": 0.33}], "formation_energy_with_fermi_level_at_valence_band_top_eV": {"+2": 2.98, "+1": 2.11, "0": 2.39, "-1": 3.02, "-2": 4.57, "-3": 7.1}, "formation_energy_with_fermi_level_in_mid_gap_eV": 2.08, "growth_for_these_energies": {"favours_the_defect": "most", "chemical_potentials_from_elements_at_0_K_eV": {"Fe": -0.91, "Sn": 0.0}, "in_equilibrium_with": ["the phases into which the crystal would decompose, in its place", "elemental Sn", "solid MgSnP₂ from the Materials Project", "solid FeP₄ from the Materials Project", "solid Mg₃P₂ from the Materials Project"]}, "unpaired_electrons": {"+1": 3, "0": null, "-1": 5, "-2": 4}, "capture_of_a_carrier": {"charge_before": 0, "captures": "electron", "zero_phonon_line_eV": 1.24, "relaxation_energy_eV": 0.18, "mean_phonon_energy_meV": 37, "huang_rhys_factor": 5.0, "classical_barrier_to_nonradiative_capture_eV": 1.53, "emission_peak_if_radiative_eV": 1.06, "emission_width_at_300_K_eV": 0.25}}, "structure": {"cell": {"a": 5.613, "c": 11.34}, "sites": [["Mg", "2a", 0, 0, 0], ["Be", "2c", 0, 0.5, 0.25], ["Sn", "2b", 0, 0, 0.5], ["Sn", "2d", 0, 0.5, 0.75], ["P", "8g", 0.2251, 0.2739, 0.1346]], "relaxed_in": "r²SCAN", "starting_structure": "a calculated one from the Open Quantum Materials Database"}, "ground_state": {"method": "r²SCAN", "program": "our DFT code", "energy_above_hull_meV_per_atom": 30, "magnetic_order": "none"}, "notes_on_the_results": {"notes": ["Charges from +2 to −4 were calculated, in a supercell of 48 atoms whose images lie 10.5 Å apart. There, at one mean-value k-point, away from Γ, VASP relaxed 32 defect structures with PBEsol, and then, with r²SCAN, the best at each charge that the defect held. A relaxation stops, often at its first step in the second functional, once it is predicted to gain under 4 meV more in the first or 8 meV in the second, and that gain is counted. One that runs out of steps may have up to 50 meV left. The size correction (after Kumagai and Oba) uses a static permittivity of 11.4 to 11.7 by axis. Of two sites it is on the one that is lowest at a charge of −2, by 0.30 eV in PBEsol. Its other charges were started only there, and on another site its levels may differ.", "Aligned by the mean electrostatic potential, HSE06's valence-band top lies 0.28 eV below r²SCAN's, and its conduction-band bottom 0.14 eV above r²SCAN's, whose gap is 1.46 eV with the supercell's settings. These values leave out spin–orbit coupling, which narrows the ground state's gap by 0.02 eV. Unless it is said below, a deep level stays put while those edges move, so its depth changes by that edge's shift.", "At a charge of −2, with four unpaired electrons and 92% of the atoms' spin on one Fe, it has 4 P at 2.33 Å, where Sn had 4 P at 2.51 Å. At a charge of −1, with five unpaired electrons and 85% of the atoms' spin on one Fe, it has 4 P at 2.35 Å, where Sn had 4 P at 2.51 Å. At a charge of 0, with four unpaired electrons and 86% of the atoms' spin on one Fe, it has 4 P at 2.33 Å, where Sn had 4 P at 2.51 Å. At a charge of +1, with three unpaired electrons and 88% of the atoms' spin on one Fe, it has 4 P at 2.29 Å, where Sn had 4 P at 2.51 Å.", "These energies put the crystal 30 meV per atom above its competing phases of other formulas, which is within the functional's error, so it is taken as level with them, which narrows the chemical potentials' range or fixes them.", "At a charge of 0 the defect can capture an electron from the conduction-band bottom, which frees 1.24 eV. The atoms then move, by 1.6 amu^½ Å in mass-weighted distance, and give 0.18 eV to phonons, so the emission peaks at 1.06 eV. Of that relaxation, 0.04 eV is the correction for the cell's size, mostly for the ions' polarisation beyond it. The motion and its forces are only those within the cell. By the forces that set off that motion, the phonons' mean energy is 37 meV, and so the Huang–Rhys factor is 5.0. That makes the band 0.19 eV wide at half its height in the cold, and 0.25 eV at 300 K. The two states' parabolas cross 1.5 eV up, which is the classical barrier to capture without light. Any error in HSE06's gap passes into these energies. Stiff modes rule the phonons' mean energy, so the Huang–Rhys factor is a lower bound. This isn't the light of a transition within Fe's own d or f shells, which wasn't calculated. In our tests in GaN, this method's emission peaks were 0.15 to 0.9 eV too low.", "Where Fe has a partly filled d or f shell, its levels are less sure, since r²SCAN misplaces such a shell. The spin isn't settled, since with two unpaired electrons the charge of 0 lies only about 0.03 eV higher than with four.", "With the Fermi level at the valence-band top, the formation energy is 10.04 eV at a charge of −4. By these runs that charge is never stable, and in a larger cell the defect may not keep it.", "At a charge of +2, where it isn't stable, the last carriers may be the band's own, which only so small a cell holds near the defect. The size correction reaches 1.9 eV, so the energy at a charge of −3 is less sure. The level (+1/0) lies inside r²SCAN's own valence band, and would leave the gap if it moved with that edge to HSE06's. Only the nearest neighbours are listed, so longer bonds may be left out."]}, "run_times": {"this_property": ["Our DFT code, r²SCAN single point (8 atoms, 4×4×4 k-mesh): 4 s on 4 vCPUs (AMD EPYC).", "Our DFT code, HSE06 single point with band energies (8 atoms, 75 k-points, bands at 3 k-points): 85 s on 16 vCPUs (Intel Xeon).", "Our DFT code, r²SCAN single point with band energies (8 atoms, 5×5×5 k-mesh, bands at 4 k-points): 6 s on 4 vCPUs (Intel Xeon 6975P-C).", "Our DFT code, r²SCAN DFPT Γ-point phonons, permittivity and Born charges with their ground state (8 atoms, 75 k-points, further k-points of its own for the field's response): 62 s on 4 vCPUs (Intel Xeon Platinum 8488C).", "pydefect, finite-size charge corrections, 40 runs: 2 to 4 s each on 4 vCPUs, summing to 94 s.", "Its runs, timed or not, include those on the perfect crystal, and any on an element, but not those behind its hull of competing phases."]}}